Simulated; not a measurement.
{"formula": "RbCuC2", "space_group": "P4_2/mmc", "property": "band gap", "method": {"name": "HSE06, without phonons or spin–orbit coupling, but for the values that name the coupling", "program": "dft", "known_error": "In our tests on 80 compounds of Cu or Ag, HSE06 missed the measured gap by 0.35 eV on average, and was usually too narrow."}, "values": {"band_gap_eV": 3.09, "gap_type": "direct", "valence_top_at": "M", "conduction_bottom_at": "M", "least_direct_gap_eV": 3.09, "band_gap_with_spin_orbit_eV": 3.05}, "structure": {"cell": {"a": 4.892, "c": 8.334}, "sites": [["Rb", "2e", 0, 0, 0.25], ["Cu", "2b", 0.5, 0.5, 0], ["C", "4k", 0.1274, 0.5, 0.5]], "relaxed_in": "r²SCAN", "starting_structure": "a measured one from the Crystallography Open Database"}, "ground_state": {"method": "r²SCAN", "program": "dft", "energy_above_hull_meV_per_atom": 264, "band_gap_eV": 2.02, "magnetic_order": "none"}, "notes_on_the_results": {"notes": ["The gap with spin–orbit coupling is HSE06's, less the 0.04 eV that the coupling takes from the gap in r²SCAN on this structure."]}, "run_times": {"this_property": ["HSE06 single point with band energies (8 atoms, 75 k-points, bands at 4 k-points): 18 s on 16 vCPUs (AMD EPYC).", "r²SCAN+SOC single point with band energies (8 atoms, 75 k-points, with a search for the band edges over many further k-points): 7 s on 16 vCPUs (AMD EPYC).", "Together these used 6.7 vCPU-minutes.", "Of these, the runs added for a study of the band edges with spin–orbit coupling (methods run: r²SCAN+SOC) used 1.9 vCPU-minutes.", "A calculation may also rest on runs that weren't added for it."]}}